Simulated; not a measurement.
{"material": "amorphous Ge₃₁Te₄₁.₄Se₂₇.₆", "family": "chalcogenide glasses", "design": {"Ge": 31, "As": 0, "Sb": 0, "Si": 0, "Ga": 0, "chalcogens": {"Te": 60, "Se": 40}}, "nominal_atomic_percent": {"Ge": 31, "Te": 41.4, "Se": 27.6}, "method": "A learned potential (a NEP fitted to r²SCAN-D3) cooled 16 melts of about 400 atoms from 1400 K at 0.5 K/ps in LAMMPS. The melts were cooled under 0.1 GPa, which was then released. The densities and neighbours are the potential's, at 300 K, over the 16 that stayed amorphous. The mean coordination counts an atom's neighbours, which lie within 1.18 times the sum of the covalent radii. The neighbours are counted in the same way. The rest are means over small cells, which the potential quenched faster. r²SCAN-D3 in the DFT code relaxed the atoms without spin, in a cell whose volume the potential had set, and HSE06 was run on the result. A gap lies between a cell's highest filled and lowest empty levels at Γ. The gap without tail states leaves about four orbitals per hundred atoms out of each band. The formation energy is from the elements' crystals, with no correction. The quench is many orders of magnitude faster than any real melt's, and the glass has no hydrogen or pores, so a deposited film may be denser or lighter. This composition may crystallise or unmix when it is really melted. In tests r²SCAN-D3 lowered the potential's resting cells by 20 to 75 meV/atom, so the potential's structures are approximate.", "check_against_measurements": {"summary": "This method's density was compared with 44 bulk chalcogenide glasses. It was 5% low on average and 12% low at worst, and a change between any two was off by 4.4% (root mean square). Between like glasses of one series it did no better than keeping the volume of an atom constant. The error follows the composition, for a reason that is unchecked. Ge–As–Se glasses with at most 25% Ge and at least 60% Se were 6 to 10% too light and GeS₂ 12%, while selenides with 33 to 40% Ge were within 2%, glasses with Ga within about 3%, and tellurides 0 to 5% too light. The number density is the same quantity over the known mean mass, so it has the same errors. No deposited film was compared, and nor was any gap, formation energy or coordination number.", "properties": {"density": {"bar": "met", "least_change_taken_as_resolved": "13%"}, "number density": {"bar": "met", "least_change_taken_as_resolved": "13%"}}}, "density_g_per_cm3": {"mean": 4.815, "standard_error": 0.008}, "atoms_per_nm3": {"mean": 29.85, "standard_error": 0.047}, "mean_coordination": {"mean": 2.671, "standard_error": 0.004}, "formation_energy_ev_per_atom": {"mean": -0.039, "standard_error": 0.004}, "r2scan_gap_ev": {"mean": 0.702, "standard_error": 0.074}, "r2scan_gap_without_tail_states_ev": {"mean": 1.12, "standard_error": 0.056}, "hse06_gap_ev": {"mean": 1.025, "standard_error": 0.09}, "hse06_gap_without_tail_states_ev": {"mean": 1.506, "standard_error": 0.069}, "each_glass_density_g_per_cm3": [4.831, 4.794, 4.801, 4.818, 4.891, 4.829, 4.8, 4.848, 4.774, 4.786, 4.816, 4.805, 4.808, 4.834, 4.835, 4.768], "neighbours": {"Ge": {"Ge": {"number": 0.218, "distance_angstrom": 2.538}, "Se": {"number": 1.764, "distance_angstrom": 2.418}, "Te": {"number": 1.898, "distance_angstrom": 2.665}}, "Se": {"Ge": {"number": 1.982, "distance_angstrom": 2.418}, "Te": {"number": 0.078, "distance_angstrom": 2.621}}, "Te": {"Ge": {"number": 1.422, "distance_angstrom": 2.665}, "Se": {"number": 0.052, "distance_angstrom": 2.621}, "Te": {"number": 0.7, "distance_angstrom": 2.826}}}, "small_cells": {"asked": 6, "relaxed": 6, "with_hse06": 6, "whose_relaxation_ended_early": 0, "with_crystalline_order": 0}, "run_times": ["a learned potential's quench at 0.5 K/ps in LAMMPS, 4 melts to a run, 4 runs (399 to 401 atoms): 5,145 to 5,201 s each on 4 vCPUs (AMD EPYC).", "a learned potential's quench of 6 small cells in LAMMPS (80 atoms): 275 s on 4 vCPUs (AMD EPYC).", "r²SCAN-D3 relaxation, 6 runs (79 to 80 atoms): 273 to 1,057 s each on 16 vCPUs (AMD EPYC, Intel Xeon).", "r²SCAN-D3 single point, 6 runs (79 to 80 atoms): 9 to 28 s each on 16 vCPUs (AMD EPYC, Intel Xeon).", "HSE06 single point, 6 runs (79 to 80 atoms): 30 to 86 s each on 16 vCPUs (AMD EPYC, Intel Xeon)."]}